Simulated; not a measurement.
{"formula": "La5V3O7S6", "space_group": "Pmmn", "property": "band gap", "method": {"name": "HSE06, without phonons or spin–orbit coupling", "program": "dft", "known_error": "In our tests HSE06 and r²SCAN disagreed on which magnets are half-metals, as on Co₂MnSi and Co₂FeSi, and we have no test of one spin's gap against measurement."}, "notes": ["HSE06 exaggerates a metal's splitting of the spins, and can make a half-metal of one that really has no such gap, or no moments.", "The calculation keeps the crystal's symmetry, so it could miss a gap that needs orbitals or charges to order, or atoms to pair.", "The remaining notes are on the crystal's structure and ground state.", "Without a U, r²SCAN can turn an insulating oxide or halide with moments into a metal.", "r²SCAN can give a metal moments that are too large, or that the real one lacks, and can choose the wrong order."], "caution": "The crystal's structure or ground state is in some doubt; see the notes after the results.", "structure": {"origin_choice": 2, "cell": {"a": 3.808, "b": 17.972, "c": 10.257}, "sites": [["La", "2a", 0.25, 0.25, 0.2316], ["La", "4e", 0.25, 0.0866, 0.5865], ["La", "4e", 0.25, 0.6344, 0.0287], ["V", "2b", 0.25, 0.75, 0.3127], ["V", "4e", 0.25, 0.0565, 0.2488], ["O", "2b", 0.25, 0.75, 0.902], ["O", "4e", 0.25, 0.1269, 0.1114], ["O", "4e", 0.25, 0.5028, 0.3957], ["O", "4e", 0.25, 0.6506, 0.2892], ["S", "2a", 0.25, 0.25, 0.5403], ["S", "2a", 0.25, 0.25, 0.8581], ["S", "4e", 0.25, 0.013, 0.8505], ["S", "4e", 0.25, 0.6299, 0.6464]], "relaxed_in": "r²SCAN", "starting_structure": "a calculated one from the Open Quantum Materials Database"}, "values": {"band_gap_eV": 0.0, "gap_of_one_spin_eV": 2.27}, "ground_state": {"method": "r²SCAN", "program": "dft", "energy_above_hull_meV_per_atom": 0, "band_gap_eV": 0.0, "magnetic_order": "ferromagnetic", "kind_of_order_is_decided_in_this_method": false}, "notes_on_the_results": {"notes": ["It is a half-metal in HSE06: the minority spin has a gap of 2.27 eV, with the Fermi level about 1.2 eV above the gap's lower edge.", "In r²SCAN it is a half-metal too.", "The remaining notes are on the crystal's structure and ground state.", "The magnetic order is undecided, since the lowest states are too close to rank with confidence.", "The ground state's Fermi level lies about 0.2 eV above a gap of about 0.8 eV, with 2 electrons between them for every 42 atoms."]}, "run_times": {"this_property": ["HSE06 single point with band energies, 2 runs (42 atoms, 18 k-points, bands at 9 k-points, spin-polarised): 23 min each on 32 vCPUs (AMD EPYC).", "PBEsol+U single point, 4 runs (42 atoms, 6 k-points, spin-polarised): 63 s to 2.1 min each on 4 vCPUs (AMD EPYC), summing to 5.8 min.", "PBEsol+U search for the lowest filling of the orbitals (42 atoms, 6 k-points, spin-polarised, light settings): 22 min on 4 vCPUs (AMD EPYC).", "Together these used 27 vCPU-hours."]}}